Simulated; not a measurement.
{"formula": "Ni2ZnAl2", "space_group": "P-3m1", "property": "orbital make-up of the electronic states", "method": {"name": "r²SCAN, with Löwdin's projections of the states", "program": "our DFT code", "known_error": "In our tests on 61 crystals, our DFT code and VASP agreed within 0.05 eV on a centre and 1 point on a share nine times in ten, but another choice of orbitals often changes a share by 10 to 60% of itself, and typically moves a centre by 0.1 eV, or by 0.3 for an early metal's d and 0.7 for a metal's p."}, "notes": ["Our DFT code projects the states on free atoms' orbitals, made orthogonal by Löwdin's method, and our own script averages over energy, so counts and shares are approximate.", "A shell's centre is the mean energy of the middle 80% of its filled states, over all its element's atoms, and its marks are the means around their 10% and 90% points. Its count includes its share of the bonds, so a formally empty shell has one too.", "In our tests against measurement (in arXiv:1505.05245 and arXiv:2007.11150), r²SCAN put the d states of Zn and Cd 1.6 to 3.2 eV too high.", "Energies are from the Fermi level, and states are counted down to −12 eV, or −17 for Zn 3d and Al 3p. A shell may have gaps between its marks, so its centre is a mean and needn't be a level. Weight in a distant band can pull a mark far out, and the centre too.", "Densities of states are of both spins, and are converged to about 5%, except beside narrow peaks and in dips. Those at the Fermi level are averaged over about 0.1 eV, so beside a steep edge they take in its tail.", "The rest of the states lies in shells that aren't named, such as most elements' outer s, or in no orbital, as between the atoms. Most metals' empty p shells aren't projected on, so their neighbours' counts and shares take in part of that weight."], "structure": {"cell": {"a": 4.001, "c": 4.873}, "sites": [["Ni", "2d", "1/3", "2/3", 0.1518], ["Zn", "1a", 0, 0, 0], ["Al", "2d", "1/3", "2/3", 0.6521]], "relaxed_in": "r²SCAN", "starting_structure": "a calculated one from the Alexandria database"}, "values": {"filled_shells": {"Ni 3d": {"electrons_per_atom": 9.0, "centre_eV": -2.01, "lower_mark_eV": -3.5, "upper_mark_eV": -1.0}, "Zn 3d": {"electrons_per_atom": 9.9, "centre_eV": -7.26, "lower_mark_eV": -7.6, "upper_mark_eV": -6.6}, "Al 3p": {"electrons_per_atom": 2.5, "centre_eV": -3.47, "lower_mark_eV": -7.5, "upper_mark_eV": -0.6}}, "states_at_the_fermi_level_per_eV_per_atom": 0.38, "mean_states_per_eV_per_atom_in_ranges_from_the_fermi_level": {"−1.5 to 0 eV": 0.91, "−0.3 to 0 eV": 0.5, "0 to 0.3 eV": 0.33, "0 to 1.5 eV": 0.25}, "shares_at_the_fermi_level_percent": {"Ni 3d": 42, "Al 3p": 37, "Zn 3d": 1, "the rest": 20}, "states_at_the_fermi_level_per_eV_per_atom_of_its_element": {"Ni 3d": 0.4, "Zn 3d": 0.019, "Al 3p": 0.35}}, "ground_state": {"method": "r²SCAN", "program": "our DFT code", "energy_above_hull_meV_per_atom": 99, "magnetic_order": "none"}, "notes_on_the_results": {"notes": ["Within 1.5 eV of the Fermi level the density of states, per eV and atom and averaged over about 0.1 eV, is highest (3.24) at the lower end of that range. Within 1.5 eV of the Fermi level it is lowest (0.19) at the upper end of that range."]}, "run_times": {"this_property": ["Our DFT code, r²SCAN single point with density of states (5 atoms, 700 k-points, 5,054-point k-mesh for the density of states): 29 s on 4 vCPUs (Intel Xeon)."]}}